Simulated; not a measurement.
{"formula": "CaAg2SiTe4", "space_group": "I-42m", "property": "Pockels effect", "method": {"name": "r²SCAN perturbation theory for χ⁽²⁾, the Raman tensors and the Born charges, and r²SCAN+rVV10 finite displacements for the vibrations at Γ, in a clamped cell at 0 K and at low optical frequency", "program": "The DFT code, with our own scripts for combining those by Veithen, Gonze and Ghosez's formula", "known_error": "In our tests of χ⁽²⁾, from which the electrons' part follows, on CdTe, ZnGeP₂, GaAs and ZnO, whose gaps in r²SCAN are under 1.5 eV, the largest entries were 1.2, 1.2, 1.35 and 3.2 times those measured with infrared light (ZnO's by Zu et al., arXiv:2304.14532), and a smaller entry was far rougher."}, "notes": ["The electrons' response keeps r²SCAN's own gap, which is about 1.5 eV on its k-mesh, though a mesh can miss the band edges. The electrons' part of r doesn't rest on the vibrations, and is given for its own best directions.", "The values leave out spin–orbit coupling.", "The remaining notes are on the crystal's structure and ground state.", "r²SCAN+rVV10 puts Cu's and Ag's filled d levels too high, so such a compound's gap is typically 0.6 to 1.1 eV too narrow, and can close."], "structure": {"cell": {"a": 6.788, "c": 11.22}, "sites": [["Ag", "4d", 0, 0.5, 0.25], ["Ca", "2a", 0, 0, 0], ["Si", "2b", 0, 0, 0.5], ["Te", "8i", 0.2137, 0.2137, 0.3707]], "relaxed_in": "r²SCAN+rVV10", "starting_structure": "a calculated one from the Alexandria database"}, "values": {"largest_r_pm_per_V": null, "largest_n3r_pm_per_V": null, "largest_n3r_over_the_permittivity_along_the_field_pm_per_V": null, "largest_electrons_part_pm_per_V": 5.03, "refractive_indices_for_light_polarised": {"across c": 2.731, "along c": 2.736}}, "ground_state": {"method": "r²SCAN+rVV10", "program": "dft", "energy_above_hull_meV_per_atom": 83, "magnetic_order": "none"}, "notes_on_the_results": {"notes": ["No r is given. A polar vibration, at 11i cm⁻¹, is too near zero to tell whether the crystal would distort, since for such a vibration a real frequency under 20 cm⁻¹ can't be told from an imaginary one. That vibration's kinetic energy is 64% Te, 24% Ag and 11% Ca."]}, "run_times": {"this_property": ["r²SCAN DFPT Raman tensors and χ⁽²⁾ with their ground state (8 atoms, 4×4×4 k-mesh, 6×6×6 k-mesh for the density and further k-points of its own for the field's response): 1.9 min on 16 vCPUs (AMD EPYC).", "r²SCAN+rVV10 finite-difference Γ-point phonons with their ground state (8 atoms, 75 k-points): 37 s on 16 vCPUs (AMD EPYC).", "r²SCAN DFPT permittivity and Born charges with their ground state (8 atoms, 75 k-points, further k-points of its own for the field's response): 20 s on 16 vCPUs (AMD EPYC).", "Together these used 45 vCPU-minutes."]}}